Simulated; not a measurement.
{"formula": "Sr2Rh5Si4", "space_group": "Fmmm", "property": "optical response and colour of a metal", "method": {"name": "r²SCAN", "program": "dft", "known_error": "In our tests on 21 metals, its reflectance near 633 nm missed the measured one by 4 percentage points in the median, but by 19 to 28 in copper, TiN and AuAl₂, and in an earlier test by 38 in VN."}, "notes": ["The spectrum is that of independent particles, without local fields or spin–orbit coupling. The free electrons' damping isn't calculated, but taken as 0.1 eV. The transitions between bands are smeared by 0.1 eV, and their lifetimes, which would smooth peaks and dips, are left out.", "A reflectance is a flat surface's at normal incidence, and the colour is that of its mirror reflection in daylight. They and ε are means over polarisations. The film is free-standing and has that mean ε, and the sunlight is AM1.5G. The sphere is far smaller than the wavelength, and a value for a range is a mean over photon energy.", "The lowest plasmon is taken as the first energy at which ε₁ rises through zero with an ε₂ under 2, or under 5 if that zero is sharp. The strongest peak of energy loss can lie far higher. Over 8 eV ε₁ often grazes zero, so the plasmon can be many eV wide, and another zero could have counted. Its energy hasn't been tested against measurement."], "values": {"unscreened_plasma_energy_of_free_electrons_eV": 3.96, "least_unscreened_plasma_energy_over_polarisations_eV": 2.53, "polarisation_of_plasmon_and_onset": "along c", "lowest_plasmon_eV": 16.62, "interband_onset_eV": null, "reflectance_percent": {"450 nm": 42, "550 nm": 50, "633 nm": 51, "650 nm": 51}, "permittivity_at_633_nm": {"ε1": 0.09, "ε2": 11}, "interband_ε2": {"0.5 eV": 44, "0.75 eV": 27, "1 eV": 19, "1.25 eV": 20, "1.5 eV": 15, "2 eV": 11, "3 eV": 7.5, "5 eV": 5.8}, "colour_CIELAB": {"L*": 76, "a*": -3, "b*": 8, "C*": 8}, "sunlight_absorbed_by_an_opaque_piece_percent": 46, "daylight_through_a_10_nm_film_percent": 36, "width_of_hyperbolic_range_eV": 0.0, "absorption_of_a_small_sphere_in_water_um2_per_um3": {"400 to 700 nm": 23, "700 to 1350 nm": 6.1}, "mean_interband_ε2_from_800_to_2500_nm": 23}, "structure": {"cell": {"a": 5.737, "b": 10.121, "c": 13.512}, "sites": [["Sr", "8i", 0, 0, 0.3682], ["Rh", "4a", 0, 0, 0], ["Rh", "8e", 0.25, 0.25, 0], ["Rh", "8f", 0.25, 0.25, 0.25], ["Si", "16m", 0, 0.1609, 0.1285]], "relaxed_in": "r²SCAN", "starting_structure": "a calculated one from the Open Quantum Materials Database"}, "ground_state": {"method": "r²SCAN", "program": "dft", "energy_above_hull_meV_per_atom": 49, "magnetic_order": "none"}, "notes_on_the_results": {"notes": ["The free electrons' plasma energy is 3.96 eV (2.7 along a, 2.5 along b and 5.8 along c). The plasmon is given for light polarised along c, where the crystal conducts best. That polarisation's ε₁ first rises through zero at 4.20 eV, but with an ε₂ of 4.9 that is too damped to count as a plasmon. With such a loss a zero counts only if its width is under a fifth of its energy, and this one's width is 2.29 eV. The lowest zero that is sharp, or has little loss, is the plasmon at 16.62 eV.", "For light polarised along c, the ε₂ of the transitions between bands is already over 1 at 0.3 eV, the lowest energy that is looked at, so no onset is given. A clear window, in which it stays under 1 just above the plasmon, is looked for only where the plasmon lies under 5 eV.", "At 633 nm, by axis, ε is 6.6 + 11i along a, 4.2 + 14i along b and −11 + 8.8i along c. Depending on the polarisation, it reflects 38% along a, 44% along b and 71% along c, a contrast of 33 points.", "The absorption of a small sphere of it in water has no strong, clear peak between 0.5 and 5 eV, but rises to 51 μm² per μm³ by 5 eV. The sphere's plasmon needs ε₁ near −3.5 and a small ε₂.", "From 0.48 eV to 4.20 eV, ε₁ is negative for one polarisation and positive for another, and that is the widest of several such stretches. But to count as hyperbolic it has to be larger in size than ε₂ in both, and no such range is 0.05 eV wide. Within that stretch it comes nearest at 1.96 eV, where ε is 6.6 + 11i along a, 4.2 + 14i along b and −11 + 8.8i along c."]}, "run_times": {"this_property": ["r²SCAN single point with independent-particle optics (11 atoms, 384 k-points, 192-point k-mesh for the optics, 155 bands, k·p interpolation between the k-points): 3.6 min on 4 vCPUs (AMD EPYC)."]}}